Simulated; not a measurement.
{"formula": "RbNiIO6", "space_group": "P312", "property": "spin–orbit splittings at the band edges", "method": {"name": "r²SCAN with spin–orbit coupling", "program": "dft", "known_error": "In our tests on 11 semiconductors with no atom heavier than tellurium, r²SCAN's split-off energies were typically 5% under the measured ones (in Carrier and Wei, arXiv:cond-mat/0403409), while its gaps are usually too narrow, and its spin splittings have had only one test against measurement (Sakano et al., arXiv:1205.3005)."}, "notes": ["The bands, and so the gap, were made self-consistent with spin–orbit coupling, with no atom moved.", "Coordinates of k are in the reciprocal axes of the conventional cell.", "The remaining notes are on the crystal's structure and ground state.", "The gap in r²SCAN is typically 20 to 30% too narrow, by our tests."], "values": {"r²SCAN_gap_without_the_coupling_eV": 1.76, "r²SCAN_gap_with_the_coupling_eV": 1.72, "valence_top_at": "near k = (0.67, −0.33, 0.08)", "conduction_bottom_at": "near k = (0.67, −0.33, 0.08)", "valence_spin_splitting_meV": 62, "conduction_spin_splitting_meV": 9}, "structure": {"cell": {"a": 4.959, "c": 6.449}, "sites": [["Rb", "1a", 0, 0, 0], ["Ni", "1d", "1/3", "2/3", 0.5], ["I", "1f", "2/3", "1/3", 0.5], ["O", "6l", 0.0029, 0.3776, 0.6634]], "relaxed_in": "r²SCAN", "starting_structure": "a calculated one from the Alexandria database"}, "ground_state": {"method": "r²SCAN", "program": "dft", "energy_above_hull_meV_per_atom": 3, "magnetic_order": "none"}, "notes_on_the_results": {"notes": ["Without the coupling, neither edge is a threefold level that lies clear of the other bands, so no split-off energy is given.", "Spins at the valence edge: the band's two branches lie 62 meV apart, with their spins along [0 0 1]. The edge is a valley away from the k-points at which time reversal makes them meet, so it has no linear coefficient. Of such points the band comes nearest to the edge at M, 137 meV lower, near which its branches part by 2αk, with α of 0.16 eV Å roughly along [0 1 0] and next to nothing across it.", "Spins at the conduction edge: the band's two branches lie 8.7 meV apart. The edge is a valley away from the k-points at which time reversal makes them meet, so it has no linear coefficient. Of such points the band comes nearest to the edge at L, 132 meV higher, near which its branches part by 2αk, with α of 0.05 eV Å roughly along [0 3 −1] and next to nothing across it."]}, "run_times": {"this_property": ["r²SCAN+SOC single point with band energies (9 atoms, 81 k-points, with a search for the band edges over many further k-points): 17 s on 16 vCPUs (Intel Xeon)."]}}